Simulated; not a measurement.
{"formula": "RhTe6I3", "space_group": "R-3c", "property": "point defect", "of": {"defect": "Se on I's site"}, "method": {"name": "r²SCAN+rVV10 supercell at one k-point, searched from several starting structures in PBEsol, corrected for its size, and set against HSE06's band edges", "program": "VASP 6.6.1, with our DFT code for the band edges and the permittivity, and pydefect 0.10.1 for the correction", "known_error": "Twenty-four acceptors' levels were 0.26 eV from measured ones on average, and mostly too deep, and localised holes were up to 0.8 eV too deep; formation energies were 0.5 eV off for Schottky and Frenkel pairs, nearly all in halides, and a like calculation of neutral oxygen vacancies was 0.8 eV off."}, "notes": ["Charges from +1 to −1 were calculated, in a supercell of 60 atoms whose images lie 10.0 Å apart. There, at one mean-value k-point, away from Γ, VASP relaxed nine defect structures with PBEsol, and then, with r²SCAN+rVV10, the best at each charge that the defect held. A relaxation stops, often at its first step in the second functional, once it is predicted to gain under 4 meV more in the first or 8 meV in the second, and that gain is counted. One that runs out of steps may have up to 50 meV left. The size correction (after Kumagai and Oba) uses a static permittivity of 14 to 43 by axis.", "Only the nearest neighbours are listed, so longer bonds may be left out.", "The remaining notes are on the crystal's structure and ground state.", "Without spin–orbit coupling, a narrow gap in r²SCAN+rVV10 of a compound of Sb, Te, Hg or Tl can be too wide as well as too narrow.", "With spin–orbit coupling a gap in r²SCAN+rVV10 is usually too narrow, so it needn't be nearer the real one than the gap without."], "caution": "Some of these results are doubtful; see the notes after them.", "structure": {"cell": {"a": 15.436, "c": 9.989}, "sites": [["Rh", "6a", 0, 0, 0.25], ["Te", "36f", 0.0679, 0.1635, 0.095], ["I", "18e", 0.7319, 0, 0.25]], "relaxed_in": "r²SCAN+rVV10", "starting_structure": "a calculated one from the Materials Project"}, "values": {"host_band_gap_eV": 1.43, "stable_charges": [0, -1], "further_charges_may_be_stable": true, "transition_levels": [{"charges": "0/-1", "above_valence_band_eV": 0.4, "below_conduction_band_eV": 1.03, "kind": "hole localised at the defect"}], "formation_energy_with_fermi_level_at_valence_band_top_eV": {"0": 0.68, "-1": 1.07}, "formation_energy_with_fermi_level_in_mid_gap_eV": 0.36, "growth_for_these_energies": {"chemical_potentials_from_elements_at_0_K_eV": {"Se": -0.09, "I": -0.31}, "in_equilibrium_with": ["elemental Te", "solid Rh₃Te₈ from the Materials Project", "solid Rh₃Se₈ from the Materials Project"]}, "unpaired_electrons": {"0": 1, "-1": 0}}, "ground_state": {"method": "r²SCAN+rVV10", "program": "our DFT code", "energy_above_hull_meV_per_atom": 0, "magnetic_order": "none"}, "notes_on_the_results": {"notes": ["Aligned by the mean electrostatic potential, HSE06's valence-band top lies 0.20 eV below r²SCAN+rVV10's, and its conduction-band bottom 0.12 eV above r²SCAN+rVV10's, whose gap is 1.10 eV with the supercell's settings. These values leave out spin–orbit coupling, which narrows the ground state's gap by 0.11 eV. Unless it is said below, a deep level stays put while those edges move, so its depth changes by that edge's shift.", "At the level (0/−1) the hole is localised on a single Te (one with 1 I, 1 Rh and 2 Te neighbours). Its energy is taken from the orbital that it empties, in the distorted cell with that orbital filled, since r²SCAN would spread it out, and moves with the valence-band top from r²SCAN to HSE06. In our tests holes that spread this far over their neighbours came out 0.2 to 0.3 eV too deep in a cell of the usual size. It isn't known whether the defect can turn positive, since no starting structure put a second hole into the first one's distortion.", "At a charge of −1, it has 2 Te at 2.67 Å and 2 I at 3.75 Å, where I had 2 Te at 3.09 Å and 2 I at 3.76 Å. At a charge of 0 the defect has the localised hole. 32% of its orbital is on one Te, with 7% on one Rh, 7% on one Se and 6% on one I, up to 5.9 Å away. The Te's bond to Rh, of 2.70 Å, shortens by 0.05 Å, its 2 bonds to Te, of 2.88 to 3.14 Å, lengthen by between 0.04 and 0.25 Å, and its bond to I, of 3.10 Å, shortens by 0.05 Å. The Te moves 0.19 Å relative to those neighbours.", "By these energies the crystal can't form from I₂ at 1000 K and 1 bar (−1.06 eV for I), so the growth that needs the least of that gas is taken, whether or not it is the best.", "The following capture's numbers are only for information, and aren't settled, since the carrier is loosely trapped, and in GaN such a one's emission came out 0.8 eV too low. At a charge of 0 the defect can capture an electron from the conduction-band bottom, which frees 1.03 eV. The atoms then move, by 4.1 amu^½ Å in mass-weighted distance, and give 0.25 eV to phonons, so the emission peaks at 0.78 eV. Of that relaxation, 0.09 eV is the correction for the cell's size, mostly for the ions' polarisation beyond it. The motion and its forces are only those within the cell. By the forces that set off that motion, the phonons' mean energy is 14 meV, and so the Huang–Rhys factor is 18. That makes the band 0.14 eV wide at half its height in the cold, and 0.27 eV at 300 K. The two states' parabolas cross 0.61 eV up, which is the classical barrier to capture without light. Any error in HSE06's gap passes into these energies.", "These further numbers aren't settled. A state at a charge of +1 isn't counted, since this method can't put a further, loosely held hole on the same footing as the trapped first one. If it is counted, then by r²SCAN+rVV10's own states, at +1 and −1, without the trapped one, (+1/−1) lies 0.19 eV above the valence-band top. A carrier in a wide orbital is counted from its band edge there, and moves with it from r²SCAN to HSE06. The energy of so spread a hole depends on the cell. At its one k-point, the perfect crystal's highest filled level lies 0.08 eV below the valence-band top.", "With the Fermi level less than 0.35 eV below the conduction-band bottom its energy is below zero, so it would form until it had pushed the Fermi level back.", "The remaining notes are on the crystal's structure and ground state.", "The ground state's band edges weren't searched for again with spin–orbit coupling, so its gap with that may be too wide."]}, "run_times": {"this_property": ["Our DFT code, r²SCAN single point, 2 runs (20 atoms): 26 s (3×3×3 k-mesh) and 47 s (4×4×4 k-mesh) on 4 vCPUs (AMD EPYC).", "Our DFT code, r²SCAN single point with band energies, 2 runs (20 atoms, 3×3×3 k-mesh): 15 s (bands at 25 k-points) and 18 s (bands at 37 k-points) on 16 vCPUs (AMD EPYC).", "Our DFT code, r²SCAN single point with band energies (20 atoms, 3×3×3 k-mesh, bands at 4 k-points): 22 s on 4 vCPUs (Intel Xeon).", "Our DFT code, HSE06 single point with band energies (20 atoms, 3×3×3 k-mesh, bands at 5 k-points): 4.5 min on 32 vCPUs (Intel Xeon).", "Our DFT code, r²SCAN DFPT Γ-point phonons, permittivity and Born charges with their ground state (20 atoms, 32 k-points, 250-point k-mesh for the density and further k-points of its own for the field's response): 5.4 min on 16 vCPUs (AMD EPYC).", "pydefect, finite-size charge corrections, 35 runs: 2 to 7 s each on 4 vCPUs (AMD EPYC), summing to 2.5 min.", "Its runs, timed or not, include those on the perfect crystal, and any on an element, but not those behind its hull of competing phases."]}}